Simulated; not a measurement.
{"formula": "FeIr3Zn2", "space_group": "Cmmm", "property": "plasma frequency and Fermi velocity", "method": {"name": "r²SCAN", "program": "The DFT code and BoltzTraP2 26.3.1", "known_error": "In our tests on 28 metals, its plasma frequencies missed the measured ones by 13% in the median and were mostly too high, most of all in the magnets Fe and FeSn, at 1.7 and 2.6 times the measured."}, "notes": ["BoltzTraP2 interpolated the bands from 790 irreducible k-points. The sums over the Fermi surface are at 300 K, without spin–orbit coupling. The plasma frequency is Drude's, unscreened. All electrons are taken to have one mean free path λ, which isn't calculated. Correlations that make electrons heavier are left out.", "These are the figures of the magnetic order that is given, and can change much with that order.", "The remaining notes are on the crystal's structure and ground state.", "r²SCAN puts the magnetic metals Cr, Fe and Co too low in energy beside many of their compounds, so one that has been made can seem unstable, most of all where that element is among its competing phases.", "r²SCAN can give a metal moments that are too large, or that the real one lacks, and can choose the wrong order."], "caution": "The crystal's structure or ground state is in some doubt; see the notes after the results.", "structure": {"cell": {"a": 4.238, "b": 12.738, "c": 5.994}, "sites": [["Fe", "4i", 0, 0.165, 0], ["Ir", "4k", 0, 0, 0.2494], ["Ir", "8n", 0, 0.3324, 0.2459], ["Zn", "2b", 0.5, 0, 0], ["Zn", "2c", 0.5, 0, 0.5], ["Zn", "4j", 0, 0.1671, 0.5]], "relaxed_in": "r²SCAN", "starting_structure": "a calculated one from the Alexandria database"}, "values": {"plasma_frequency_eV": 4.14, "rms_fermi_velocity_1e5_m_per_s": 5.42, "resistivity_times_mean_free_path_1e-16_ohm_m2": 16.5, "lowest_plasma_frequency_eV": 3.22, "highest_plasma_frequency_eV": 5.01, "resistivity_times_mean_free_path_along_best_axis_1e-16_ohm_m2": 11.7, "resistivity_times_mean_free_path_along_worst_axis_1e-16_ohm_m2": 25.4}, "ground_state": {"method": "r²SCAN", "program": "dft", "energy_above_hull_meV_per_atom": 22, "magnetic_order": "antiferromagnetic", "kind_of_order_is_decided_in_this_method": false}, "notes_on_the_results": {"notes": ["The plasma frequency is 5.01 eV along a, 4.01 along c and 3.22 along b, with a root mean square of 4.14. On their own k-mesh, these sums have 0.30 states per eV and atom at the Fermi level.", "The resistivity times λ is 11.7 × 10⁻¹⁶ Ω m² along a, 17.5 along c and 25.4 along b, with a harmonic mean of 16.5.", "The remaining notes are on the crystal's structure and ground state.", "The magnetic order is undecided, since the lowest states are too close to rank with confidence."]}, "run_times": {"this_property": ["r²SCAN single point with band energies, 12 runs (24 atoms, 288 k-points, spin-polarised): from 53 s to 4.0 min (both of those: bands at 160 k-points) on 16 vCPUs, summing to 26 min.", "BoltzTraP2, band interpolation and Boltzmann transport, 4 runs (24 atoms, 24 bands): from 4 s (44 irreducible k-points) to 13 s (790 irreducible k-points) on 4 vCPUs (AMD EPYC), summing to 29 s.", "Together these used 6.9 vCPU-hours."]}}